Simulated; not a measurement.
{"formula": "VH2P3O10", "space_group": "P2_1/c", "property": "magnetic ground state among collinear orders", "method": {"name": "r²SCAN+U (U = 1 eV on V)", "program": "dft", "known_error": "On oxides and halides with a U in our tests, it told rightly whether a magnet has a net moment or is an antiferromagnet in 158 of 184, missed measured ordered moments by 0.3 μB on average, and gave an order to 10 of 11 that really have none. Its competing phases and elements may have used any of our builds. Put on one zero, their energies agreed within 0.13 meV per atom in nine of ten, but about one magnetic run in fifty ended in another state."}, "notes": ["The moments are spins alone, and a site's is that within a sphere whose radius is about 0.4 of its atom's shortest bond.", "In our tests on oxides, the gap in r²SCAN with a U missed measured ones by 0.5 eV on average, and was about as often too wide as too narrow."], "caution": "Some of these results are doubtful; see the notes after them.", "values": {"magnetic_order": "ferromagnetic", "kind_of_order_is_decided_in_this_method": false, "net_moment_μB_per_formula_unit": 2.0, "magnetisation_T": 0.12, "site_moments_μB": {"V": 1.54}, "list_of_orders": [{"order": "parallel spins", "energy_meV_per_magnetic_atom": 0}, {"order": "spins opposed in none of the V–V pairs at 5.19 Å, none at 5.60 Å, all at 6.12 Å and all at 6.81 Å", "energy_meV_per_magnetic_atom": 0.1}, {"order": "spins opposed in none of the V–V pairs at 5.19 Å, half at 5.60 Å, half at 6.12 Å and none at 6.81 Å", "energy_meV_per_magnetic_atom": 0.2}, {"order": "spins opposed in none of the V–V pairs at 5.19 Å, half at 5.60 Å, half at 6.12 Å and all at 6.81 Å", "energy_meV_per_magnetic_atom": 0.2}, {"order": "spins opposed in all of the V–V pairs at 5.19 Å, none at 5.60 Å, none at 6.12 Å and all at 6.81 Å", "energy_meV_per_magnetic_atom": 0.3}]}, "structure": {"cell": {"a": 7.393, "b": 8.873, "c": 12.409, "beta": 113.28}, "sites": [["V", "4e", 0.25, 0.0716, 0.2086], ["H", "4e", 0.2452, 0.6812, 0.8874], ["H", "4e", 0.2191, 0.1432, 0.4424], ["P", "4e", 0.1455, 0.1083, 0.7934], ["P", "4e", 0.2112, 0.6191, 0.4782], ["P", "4e", 0.3509, 0.1094, 0.6329], ["O", "4e", 0.0086, 0.1396, 0.076], ["O", "4e", 0.0713, 0.5761, 0.7506], ["O", "4e", 0.2021, 0.2283, 0.3169], ["O", "4e", 0.2005, 0.0857, 0.5054], ["O", "4e", 0.2278, 0.0411, 0.7039], ["O", "4e", 0.2626, 0.0202, 0.9105], ["O", "4e", 0.3038, 0.5827, 0.6056], ["O", "4e", 0.3201, 0.7422, 0.9564], ["O", "4e", 0.3974, 0.2272, 0.1652], ["O", "4e", 0.4717, 0.5109, 0.8417]], "relaxed_in": "r²SCAN+U (U = 1 eV on V)", "starting_structure": "a measured one from the Crystallography Open Database"}, "ground_state": {"method": "r²SCAN+U", "program": "dft", "energy_above_hull_meV_per_atom": 0}, "notes_on_the_results": {"notes": ["By their coarse meshes of k-points, the list's energies can be several meV off.", "The lowest orders that were compared lie within 1 meV per magnetic atom of each other, so in this method the crystal would order only below about 10 K, if at all, unless other pairs of spins couple more strongly.", "The magnetic order is undecided, since the lowest states are too close to rank with confidence. One of them has opposed spins and no net moment, and the values are for another.", "This is the lowest state found from 14 collinear starts. The list's distances and energies, per V, are from rougher runs with fewer k-points, on the structure relaxed from parallel spins. The gap depends on the order: in r²SCAN+U and on the same k-points, another state, with opposed spins and no net moment, has a gap that is 0.05 eV wider. In the rougher runs, an opposed order at +0.7 meV per V has a gap in r²SCAN+U that is 0.17 eV wider than parallel spins'. The list leaves out further states, from +0.3 up.", "The electrons with a U may settle in several states, and this is the lowest that a search found in this cell."]}}